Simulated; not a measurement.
{"formula": "RhS2O6F2", "space_group": "P-1", "property": "magnetic ground state among collinear orders", "method": {"name": "r²SCAN+rVV10", "program": "dft", "known_error": "On insulators without a U in our tests, it told rightly whether a magnet has a net moment or is an antiferromagnet in 124 of 135, missed measured ordered moments by 0.4 μB on average, and gave an order to 9 of 22 that really have none. Its competing phases and elements may have used any of our builds. Put on one zero, their energies agreed within 0.13 meV per atom in nine of ten, but about one magnetic run in fifty ended in another state."}, "notes": ["The moments are spins alone, and a site's is that within a sphere whose radius is about 0.4 of its atom's shortest bond. That holds only a third to three quarters of a 4d or 5d ion's spin.", "A label such as O2 counts that element's sites, in the structure's order.", "Without a U, the gap in r²SCAN+rVV10 of a compound with moments on an open d shell can be several times too narrow."], "caution": "Some of these results are doubtful; see the notes after them.", "values": {"magnetic_order": "antiferromagnetic", "kind_of_order_is_decided_in_this_method": false, "net_moment_μB_per_formula_unit": 0.0, "site_moments_μB": {"Rh": [0.71, -0.71], "O2": [0.03, -0.03]}, "list_of_orders_from_another_structure_or_filling": [{"order": "the ground state's order (spins opposed in 2/3 of the Rh–Rh pairs at 4.93 Å and none at 6.86 Å)", "energy_meV_per_magnetic_atom": -32}, {"order": "spins opposed in 2/3 of the Rh–Rh pairs at 4.93 Å and all at 6.86 Å", "energy_meV_per_magnetic_atom": -32}, {"order": "parallel spins", "energy_meV_per_magnetic_atom": 0}, {"order": "spins opposed in none of the Rh–Rh pairs at 4.93 Å and all at 6.86 Å", "energy_meV_per_magnetic_atom": 0.9}]}, "structure": {"cell": {"a": 4.813, "b": 4.977, "c": 6.914, "alpha": 92.56, "beta": 90.91, "gamma": 118.11}, "sites": [["Rh", "1a", 0, 0, 0], ["S", "2i", 0.3414, 0.6764, 0.7635], ["O", "2i", 0.0557, 0.6893, 0.8179], ["O", "2i", 0.34, 0.3943, 0.7989], ["O", "2i", 0.3688, 0.0438, 0.1801], ["F", "2i", 0.3284, 0.6851, 0.5387]], "relaxed_in": "r²SCAN+rVV10", "starting_structure": "a calculated one from the Alexandria database"}, "ground_state": {"method": "r²SCAN+rVV10", "program": "dft", "energy_above_hull_meV_per_atom": 46}, "notes_on_the_results": {"notes": ["By their coarse meshes of k-points, the list's energies can be several meV off.", "The crystal's relaxation began in space group P-3 with 11 atoms in the primitive cell, and didn't keep that symmetry.", "The magnetic order is undecided, since the lowest states are too close to rank with confidence. One of them has a net moment of 1.0 μB per formula unit, and the values are for another. Spins are opposed in all of the Rh–Rh pairs at 4.81 Å and in all at 4.98 Å. The spins form alternating (1 −1 0) layers, 4.2 Å apart.", "This is the lowest state found from seven collinear starts. The list's distances and energies, per Rh, are from rougher runs with fewer k-points, on the structure to which parallel spins first relaxed. With the two compared states relaxed and with the full k-points, this state lies 0.5 meV per Rh below parallel spins. The list leaves out the state without moments, which lies at +404. In the list, the states at 0 and +0.9 are metals.", "Parallel spins gain 359 meV per Rh on leaving the crystal's symmetry, under which the electrons share a degenerate level's orbitals equally. That comes from filling some of those orbitals rather than others, together with the distortion, and mostly from the filling if the atoms hardly move. The comparison of the orders allows for it.", "The list is from before parallel spins gained 359 meV per Rh, so its differences hold much of that gain, and aren't couplings of the spins.", "The ground state leaves out spin–orbit coupling, which is strong on Rh, and can change or remove the moments, and with them the order and any gap."]}}